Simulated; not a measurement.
{"formula": "Mg2HgZn2Se5", "space_group": "I-4m2", "property": "band gap", "method": {"name": "HSE06, without phonons or spin–orbit coupling, but for the values that name the coupling", "program": "dft", "known_error": "In our tests on 150 semiconductors to which it gave 1 to 4 eV, HSE06 missed the measured gap by 0.3 eV on average, and was up to about 1 eV too narrow in ionic ones."}, "notes": ["The change that spin–orbit coupling makes to the gap is from HSE06 made self-consistent with it.", "In our tests on 16 gaps under 4 eV, HSE06 with the coupling was 0.2 eV narrower than measured on average, and it can be 1 eV narrower in an ionic crystal."], "structure": {"cell": {"a": 4.123, "c": 29.508}, "sites": [["Mg", "4e", 0, 0, 0.1988], ["Hg", "2a", 0, 0, 0], ["Zn", "4e", 0, 0, 0.3985], ["Se", "2c", 0, 0.5, 0.25], ["Se", "4f", 0, 0.5, 0.0562], ["Se", "4f", 0, 0.5, 0.6476]], "relaxed_in": "r²SCAN+rVV10", "starting_structure": "a calculated one, made by putting other elements into a structure from the Materials Project or the Crystallography Open Database and relaxing it with the learned potential PET-OMat"}, "values": {"band_gap_eV": 1.92, "gap_type": "direct", "valence_top_at": "Γ", "conduction_bottom_at": "Γ", "least_direct_gap_eV": 1.92, "band_gap_with_spin_orbit_eV": 1.81, "least_direct_gap_with_spin_orbit_eV": 1.81}, "ground_state": {"method": "r²SCAN+rVV10", "program": "dft", "energy_above_hull_meV_per_atom": 29, "band_gap_eV": 1.41, "band_gap_with_spin_orbit_eV": 1.31, "magnetic_order": "none"}, "run_times": {"this_property": ["HSE06 single point, 2 runs (10 atoms): 23 s (25 k-points) and 40 s (81 k-points) on 16 vCPUs.", "HSE06+SOC single point (10 atoms, 25 k-points): 1.8 min on 16 vCPUs (Intel Xeon).", "Together these used 45 vCPU-minutes."]}}